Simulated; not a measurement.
{"formula": "NiRuSb6", "space_group": "C2/m", "property": "Mössbauer parameters", "of": {"nucleus": "99Ru"}, "method": {"name": "r²SCAN", "program": "dft", "known_error": "In our tests its isomer shifts missed 11 measured ones by 0.06 mm/s on average, of a range of 1.9."}, "notes": ["The parameters are for atoms at rest. Velocities are for the γ ray of 89.4 keV. The coupling is eQVzz, for the excited level's tabulated quadrupole moment Q of +231 mb (Stone, IAEA, INDC(NDS)-0833, 2021).", "The isomer shift is against Ru metal, from the density at the nucleus by a straight line that is fitted to the measured shifts of 11 sites. Four of those are complex ions, which we calculated in salts of our own choice. We haven't compared this nucleus's calculated couplings with measured ones.", "Spin–orbit coupling is left out, which can move the gradients at and beside Sb. In our tests it moved some heavy elements' by next to nothing, and Bi's in Bi₂Se₃ by over half."], "caution": "The crystal's structure or ground state is in some doubt; see the notes after the results.", "structure": {"cell": {"a": 12.962, "b": 9.25, "c": 9.218, "beta": 134.66}, "sites": [["Ni", "4e", 0.25, 0.25, 0], ["Ru", "4f", 0.25, 0.25, 0.5], ["Sb", "4i", 0.1551, 0, 0.3208], ["Sb", "4i", 0.1571, 0, 0.9971], ["Sb", "8j", 0.0026, 0.338, 0.6589], ["Sb", "8j", 0.1626, 0.3439, 0.1612]], "relaxed_in": "r²SCAN", "starting_structure": "a calculated one from the Materials Project"}, "values": {"sites": {"Ru": {"isomer_shift_mm_per_s": -0.45, "quadrupole_coupling_mm_per_s": -0.19, "Vzz_1e21_V_per_m2": -2.41, "asymmetry": 0.06, "Vzz_axis": "at 22° to its shortest bond (to Sb)"}}}, "ground_state": {"method": "r²SCAN", "program": "dft", "energy_above_hull_meV_per_atom": 0, "magnetic_order": "none"}, "notes_on_the_results": {"notes": ["By Löwdin's projections, Ru's d orbitals hold 7.64 electrons, and dxy + dx²−y² − (dxz + dyz)/2 − dz² is −0.05, with z along the axis of Vzz. These counts move charge from anions to cations, so they compare only between sites with like neighbours, and to about 0.03 electron. A positive imbalance makes Vzz more positive, but uneven p orbitals, which aren't counted, often outweigh it.", "The remaining notes are on the crystal's structure and ground state.", "The ground state's bands, in r²SCAN, touch or overlap only slightly, and that functional can close a real gap."]}, "run_times": {"this_property": ["r²SCAN single point with electric field gradients, 2 runs (16 atoms): 23 s (252 k-points) and 35 s (500 k-points) on 16 vCPUs (AMD EPYC).", "r²SCAN single point (16 atoms, 252 k-points): 38 s on 16 vCPUs (AMD EPYC).", "Together these used 26 vCPU-minutes."]}}